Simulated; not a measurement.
{"title": "Bi in place of Si, by its depth in Si(001)-2×1, with its top layer of Sb", "sort": "surface segregation", "process": "epitaxy on Si from the vapour, or its doping, pretreatment or contamination", "equation": "Bi (deep) + Si (shallow) → Bi (shallow) + Si (deep)", "surface": "Si(001)-2×1, with its top layer of Sb: rows of dimers, eight to a cell. It is clean.", "series": [{"series": "surface segregation, as the dopant changes (crystal: Si; face: (001)-2×1; cover: none; top layers: with its top layer of Sb; where the dopant replaces only Si, whose outermost layer is the buried second one)", "what_changes": "the dopant", "here": "Bi"}, {"series": "surface segregation, as the top layers change (dopant: Bi; crystal: Si; face: (001)-2×1; cover: none)", "what_changes": "the top layers", "here": "with its top layer of Sb, where the dopant replaces only Si, whose outermost layer is the buried second one"}], "method": {"slab": "The slab has 14 atomic layers, and was built at the bulk's r²SCAN+rVV10 lattice constants. Its lowest two layers are held, as is the underside's ending of H. The top's reconstruction and cover were chosen, and weren't tested against others. The dopant was relaxed from the lattice's sites. No other form, such as an interstitial, was searched for. For this record DFT relaxed all but the 64 held atoms of the slab's 256 (BiSi₂₀₇Sb₁₆H₃₂), in a periodic cell of 15.37 by 15.37 Å at 90° (2.36 nm²) that is 32.5 Å high.", "dft": "Plane-wave PAW DFT in our DFT code, with a cutoff of 510 eV (around which the plane waves fade out), the single k-point (0.25, 0.25), Gaussian smearing of 0.02 eV and a dipole correction. Structures were converged on r²SCAN+rVV10's own forces, to 0.03 eV/Å unless a doubt says otherwise, by our optimiser, in which a learned potential only chooses the next point. Each energy is then a single point with a search for lower electronic states, magnetic ones included. The values in HSE06-D3(BJ), rev-vdW-DF2 and RPBE are such single points on r²SCAN+rVV10's structures, and not those methods' own minima or saddles. RPBE has no dispersion term, so can put a state that dispersion binds, as it does a large adsorbed molecule, far too high.", "search": "Each slab was relaxed by DFT from the built lattice, with no search for rebuilt forms, so a lower form may exist.", "warnings": "The optimiser's points go through the program's interface for dynamics, which can warn of a trajectory's energy whenever the search jumps to an unrelated structure. A real change of electronic state at a given structure shows against its single point, and is then listed as a doubt."}, "known_errors": ["This sort of step missed our check against measurements. Against 6 measured segregation enthalpies on Si(001) and Ge(001), r²SCAN+rVV10 was off by 0.29 eV on average (53% of their mean size), and too low in 4. On the same structures the error was 0.30 eV (53%) in HSE06-D3(BJ), 0.26 eV (47%) in rev-vdW-DF2, 0.28 eV (51%) in RPBE. Of 9 differences over 0.3 eV between those cases, r²SCAN+rVV10 had the right sign in 8, and was off by 0.39 eV (72%) on average. The references are all one laboratory's, from growth that may not have reached equilibrium, and no compound was checked.", "On our structures, mostly of non-metals, VASP's single points repeated 133 of r²SCAN+rVV10's barriers to 0.008 eV on average (1% of their mean size), and 159 reaction energies to 0.012 eV (1%). A finer k-mesh moved such values by under 0.01 eV on average (under 1%), and by 0.17 eV at most.", "Segregation energies can depend more on the k-mesh than that average, where the dopant gives a carrier. A dopant can also give its carrier to the surface's own states, and its energy then needn't have levelled off by the deep reference's layer.", "Energies are electronic ones, extrapolated to no smearing, with no zero-point, thermal or entropy terms and no spin–orbit coupling. They hold for this slab and coverage, and the slab's size wasn't varied for this case."], "doubts": ["Some of these results are doubtful; see the notes after them."], "values": [{"quantity": "segregation energy to the second atomic layer", "definition": "The neutral slab's energy with the Bi atom there, less that with it in the ninth atomic layer, so it's negative where the shallower site is favoured. There is one Bi atom to 236 Å² of the face, so neither state is the dilute bulk's.", "eV": {"r²SCAN+rVV10": -0.58, "HSE06-D3(BJ)": -0.53, "rev-vdW-DF2": -0.6, "RPBE": -0.61}, "agreement": "The slab's 3 methods with dispersion agree on the sign, and span 0.07 eV, or 12% of r²SCAN+rVV10's value. RPBE, without dispersion, has the same sign as r²SCAN+rVV10."}, {"quantity": "segregation energy to the third atomic layer (between the dimer rows)", "definition": "As for the value before, at this site.", "eV": {"r²SCAN+rVV10": -0.2, "HSE06-D3(BJ)": -0.18, "rev-vdW-DF2": -0.21, "RPBE": -0.22}, "agreement": "The slab's 3 methods with dispersion agree on the sign, and span 0.03 eV, or 15% of r²SCAN+rVV10's value. RPBE, without dispersion, has the same sign as r²SCAN+rVV10."}, {"quantity": "segregation energy to the third atomic layer (under a dimer row)", "definition": "As for the value before, at this site.", "eV": {"r²SCAN+rVV10": 0.22, "HSE06-D3(BJ)": 0.29, "rev-vdW-DF2": 0.18, "RPBE": 0.18}, "agreement": "The slab's 3 methods with dispersion agree on the sign, and span 0.11 eV, or 50% of r²SCAN+rVV10's value. RPBE, without dispersion, has the same sign as r²SCAN+rVV10."}, {"quantity": "segregation energy to the fourth atomic layer (between the dimer rows)", "definition": "As for the value before, at this site.", "eV": {"r²SCAN+rVV10": -0.16, "HSE06-D3(BJ)": -0.15, "rev-vdW-DF2": -0.15, "RPBE": -0.15}, "agreement": "The slab's 3 methods with dispersion agree on the sign, and span 0.01 eV, or 6% of r²SCAN+rVV10's value. RPBE, without dispersion, has the same sign as r²SCAN+rVV10."}, {"quantity": "segregation energy to the fourth atomic layer (under a dimer row)", "definition": "As for the value before, at this site.", "eV": {"r²SCAN+rVV10": 0.17, "HSE06-D3(BJ)": 0.19, "rev-vdW-DF2": 0.14, "RPBE": 0.14}, "agreement": "The slab's 3 methods with dispersion agree on the sign, and span 0.05 eV, or 29% of r²SCAN+rVV10's value. RPBE, without dispersion, has the same sign as r²SCAN+rVV10."}, {"quantity": "segregation energy to the sixth atomic layer", "definition": "As for the value before, at this site.", "eV": {"r²SCAN+rVV10": -0.02, "HSE06-D3(BJ)": -0.03, "rev-vdW-DF2": -0.03, "RPBE": -0.03}, "agreement": "The slab's 3 methods with dispersion agree on the sign, and span 0.01 eV."}], "notes": ["HSE06-D3(BJ)'s values are less sure, since the program warned of the state “Bi in the third atomic layer (between the dimer rows)”, the state “Bi in the third atomic layer (under a dimer row)”, the state “Bi in the fourth atomic layer (between the dimer rows)”, the state “Bi in the fourth atomic layer (under a dimer row)”, the state “Bi in the sixth atomic layer” and the state “Bi in the ninth atomic layer” (gap may close).", "In HSE06-D3(BJ) the atoms' moments differ much from r²SCAN+rVV10's in the state “Bi in the third atomic layer (under a dimer row)” and the state “Bi in the fourth atomic layer (under a dimer row)”."], "states": {"about": "All of these are r²SCAN+rVV10's, unless a key names another method. An atom's number is its place in the cell, and a bonded neighbour is any atom within about 1.3 times the sum of the covalent radii, which at a saddle can be a mere contact. Bader's charges are left out where their basins were doubtful, and on a slab with covalent bonds between like atoms, where their signs can mislead. Löwdin's are on another scale, and are too positive by the electrons that their orbitals miss, as their mean shows. Atoms' moments are Hirshfeld's. A slab's gap and edges are those of the whole thin slab at its k-points, surface states and underside included, so they aren't the material's own. Those points omit Γ, so they can overstate even the slab's gap, and serve only to compare states. The dipole is the whole cell's, and is positive where its positive end is on top.", "each": [{"state": "Bi in the second atomic layer", "formula": "BiSi₂₀₇Sb₁₆H₃₂", "forms_relaxed_by_dft": 4, "bonded_neighbours_Å": {"Bi23": "Si39 2.68, Si38 2.75, Sb11 2.91, Sb7 2.94"}, "loewdin_charges_e": {"Bi23": 0.21, "mean of all atoms": 0.04}, "moments_muB": {"cell": 1.0, "Sb7": 0.21, "Si38": 0.18, "Sb11": 0.15}, "gap_eV": {"r²SCAN+rVV10": 0.36, "HSE06-D3(BJ)": 0.52}, "band_edges_from_the_vacuum_eV": {"r²SCAN+rVV10": {"highest_filled": -4.45, "lowest_empty": -4.09}, "HSE06-D3(BJ)": {"highest_filled": -4.45, "lowest_empty": -3.93}}, "dipole_e_Å": -0.15, "positions_Å": "Sb7 8.51 3.50 25.35; Sb11 8.44 7.97 25.29; Bi23 7.64 5.72 23.62; Si38 5.53 5.78 21.86; Si39 9.64 5.76 21.85"}, {"state": "Bi in the third atomic layer (between the dimer rows)", "formula": "BiSi₂₀₇Sb₁₆H₃₂", "forms_relaxed_by_dft": 2, "bonded_neighbours_Å": {"Bi38": "Si22 2.68, Si23 2.68, Si54 2.68, Si58 2.68"}, "loewdin_charges_e": {"Bi38": 0.27, "mean of all atoms": 0.04}, "moments_muB": {"cell": 1.0}, "gap_eV": {"r²SCAN+rVV10": 0.11, "HSE06-D3(BJ)": 0.22}, "band_edges_from_the_vacuum_eV": {"r²SCAN+rVV10": {"highest_filled": -4.03, "lowest_empty": -3.92}, "HSE06-D3(BJ)": {"highest_filled": -3.95, "lowest_empty": -3.74}}, "dipole_e_Å": -0.06, "positions_Å": "Si22 3.46 5.77 23.52; Si23 8.08 5.76 23.53; Bi38 5.77 5.77 22.17; Si54 5.77 3.65 20.52; Si58 5.76 7.88 20.52"}, {"state": "Bi in the third atomic layer (under a dimer row)", "formula": "BiSi₂₀₇Sb₁₆H₃₂", "forms_relaxed_by_dft": 2, "bonded_neighbours_Å": {"Bi39": "Si59 2.61, Si55 2.61, Si23 2.62, Si24 2.62"}, "loewdin_charges_e": {"Bi39": 0.32, "mean of all atoms": 0.04}, "gap_eV": {"r²SCAN+rVV10": 0.0, "HSE06-D3(BJ)": 0.08}, "dipole_e_Å": 0.14, "positions_Å": "Si23 7.60 5.77 23.53; Si24 11.62 5.76 23.53; Bi39 9.61 5.77 21.85; Si55 9.61 3.64 20.34; Si59 9.61 7.89 20.34"}, {"state": "Bi in the fourth atomic layer (between the dimer rows)", "formula": "BiSi₂₀₇Sb₁₆H₃₂", "forms_relaxed_by_dft": 2, "bonded_neighbours_Å": {"Bi58": "Si74 2.67, Si75 2.67, Si42 2.68, Si38 2.68"}, "loewdin_charges_e": {"Bi58": 0.26, "mean of all atoms": 0.04}, "moments_muB": {"cell": 1.0}, "gap_eV": {"r²SCAN+rVV10": 0.09, "HSE06-D3(BJ)": 0.19}, "band_edges_from_the_vacuum_eV": {"HSE06-D3(BJ)": {"highest_filled": -3.91, "lowest_empty": -3.73}}, "dipole_e_Å": -0.06, "positions_Å": "Si38 5.77 5.52 22.28; Si42 5.76 9.85 22.28; Bi58 5.77 7.69 20.71; Si74 3.68 7.69 19.05; Si75 7.85 7.68 19.05"}, {"state": "Bi in the fourth atomic layer (under a dimer row)", "formula": "BiSi₂₀₇Sb₁₆H₃₂", "forms_relaxed_by_dft": 2, "bonded_neighbours_Å": {"Bi59": "Si43 2.61, Si39 2.61, Si76 2.61, Si75 2.61"}, "loewdin_charges_e": {"Bi59": 0.29, "mean of all atoms": 0.04}, "gap_eV": {"r²SCAN+rVV10": 0.0, "HSE06-D3(BJ)": 0.08}, "dipole_e_Å": 0.1, "positions_Å": "Si39 9.61 5.54 21.99; Si43 9.61 9.83 21.99; Bi59 9.61 7.69 20.51; Si75 7.42 7.69 19.08; Si76 11.79 7.69 19.08"}, {"state": "Bi in the sixth atomic layer", "formula": "BiSi₂₀₇Sb₁₆H₃₂", "forms_relaxed_by_dft": 2, "bonded_neighbours_Å": {"Bi87": "Si102 2.63, Si71 2.64, Si75 2.64, Si103 2.65"}, "loewdin_charges_e": {"Bi87": 0.27, "mean of all atoms": 0.04}, "moments_muB": {"cell": 0.99}, "gap_eV": {"r²SCAN+rVV10": 0.08, "HSE06-D3(BJ)": 0.16}, "band_edges_from_the_vacuum_eV": {"HSE06-D3(BJ)": {"highest_filled": -3.98, "lowest_empty": -3.82}}, "dipole_e_Å": -0.16, "positions_Å": "Si71 7.64 3.62 19.39; Si75 7.64 7.91 19.39; Bi87 7.66 5.77 17.86; Si102 5.54 5.77 16.31; Si103 9.84 5.76 16.36"}, {"state": "Bi in the ninth atomic layer", "formula": "BiSi₂₀₇Sb₁₆H₃₂", "forms_relaxed_by_dft": 2, "bonded_neighbours_Å": {"Bi139": "Si122 2.63, Si151 2.63, Si155 2.63, Si123 2.64"}, "loewdin_charges_e": {"Bi139": 0.27, "mean of all atoms": 0.04}, "moments_muB": {"cell": 0.98}, "gap_eV": {"r²SCAN+rVV10": 0.07, "HSE06-D3(BJ)": 0.15}, "band_edges_from_the_vacuum_eV": {"HSE06-D3(BJ)": {"highest_filled": -4.01, "lowest_empty": -3.86}}, "dipole_e_Å": -0.28, "positions_Å": "Si122 5.54 7.69 15.29; Si123 9.85 7.68 15.34; Bi139 7.70 7.69 13.80; Si151 7.69 5.55 12.26; Si155 7.69 9.83 12.26"}]}, "notes_on_the_results": {"doubts": ["As DFT relaxed the state “Bi in the second atomic layer”, Sb8–Bi23 parted.", "As DFT relaxed the state “Bi in the third atomic layer (under a dimer row)”, Sb8–Bi39 and Sb11–Bi39 parted.", "As DFT relaxed the state “Bi in the fourth atomic layer (under a dimer row)”, Sb11–Bi59 parted."]}, "run_times": ["a run of our DFT code that needed more memory, 12 runs (256 atoms): 524 to 2,855 s each on 16 vCPUs (AMD EPYC, Intel Xeon).", "r²SCAN+rVV10 relaxation in our DFT code, with the learned potential PET-MAD choosing the steps, 12 runs (256 atoms): 524 to 1,666 s each on 32 vCPUs (AMD EPYC, Intel Xeon).", "r²SCAN+rVV10 single point in our DFT code, with a search for lower electronic states, 16 runs (256 atoms): 486 to 1,272 s each on 16 vCPUs (AMD EPYC, Intel Xeon, Intel Xeon 6975P-C, Intel Xeon Platinum 8488C).", "r²SCAN+rVV10 relaxation in our DFT code, with the learned potential PET-MAD choosing the steps, 4 runs (256 atoms): 1,065 to 1,599 s each on 16 vCPUs (AMD EPYC).", "rev-vdW-DF2 single point in our DFT code, with a search for lower electronic states, 7 runs (256 atoms): 281 to 2,615 s each on 16 vCPUs (AMD EPYC, Intel Xeon).", "RPBE single point in our DFT code, with a search for lower electronic states, 7 runs (256 atoms): 259 to 877 s each on 16 vCPUs (AMD EPYC, Intel Xeon).", "HSE06-D3(BJ) single point in our DFT code, with a search for lower electronic states, 7 runs (256 atoms): 838 to 2,514 s each on 32 vCPUs (AMD EPYC, Intel Xeon)."]}